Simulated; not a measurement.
{"title": "SiCl₂(g) → SiCl₂*, at a bare Si atom on otherwise H-covered 4H-SiC(0001)", "sort": "addition to dangling bonds", "process": "epitaxy on 4H-SiC from the vapour, or its doping, pretreatment or contamination", "equation": "SiCl₂(g) → SiCl₂*", "surface": "H-covered 4H-SiC(0001): the face that ends in Si. Each dangling bond bears H, except at the reacting site. The site is two neighbouring top atoms (Si and Si), of which the first bears nothing and the second H. The step takes place at the first of those two atoms. What it costs to uncover a site isn't counted. In the equation, * marks a group on the surface.", "molecules": ["dichlorosilylene"], "series": [{"series": "addition to dangling bonds, as the reaction changes (crystal: 4H-SiC; face: (0001); cover of the other sites: H; other atom's group: H; at a bare Si atom)", "what_changes": "the reaction", "here": "SiCl₂(g) → SiCl₂*"}, {"series": "addition to dangling bonds, as the face changes (reaction: SiCl₂(g) → SiCl₂*; crystal: 4H-SiC; cover of the other sites: H; other atom's group: H)", "what_changes": "the face", "here": "(0001), at a bare Si atom"}], "method": {"slab": "The slab has 8 atomic layers, and was built at the bulk's r²SCAN+rVV10 lattice constants. Its lowest two layers are held, as is the underside's ending of H. The top's reconstruction and cover were chosen, and weren't tested against others. For this record DFT relaxed all but the 36 held atoms of the slab's 119 (Si₄₈C₄₈H₂₃), in a periodic cell of 10.65 by 10.65 Å at 120° (0.98 nm²) that is 27.5 Å high.", "dft": "Plane-wave PAW DFT in our DFT code, with a cutoff of 510 eV (around which the plane waves fade out), a 2×2 mesh of k-points shifted from Γ by 0.5 and 0.5 of a step, Gaussian smearing of 0.02 eV and a dipole correction. Each gas is one molecule in a box, at the same cutoff. Structures were converged on r²SCAN+rVV10's own forces, to 0.03 eV/Å unless a doubt says otherwise, by our optimiser, in which a learned potential only chooses the next point. Each energy is then a single point with a search for lower electronic states, magnetic ones included. The values in HSE06-D3(BJ), rev-vdW-DF2, RPBE and ωB97M-V are such single points on r²SCAN+rVV10's structures, and not those methods' own minima or saddles. RPBE has no dispersion term, so can put a state that dispersion binds, as it does a large adsorbed molecule, far too high.", "search": "Paths were searched with the potential PET-MAD (PET-MAD-S 1.6, learned from r²SCAN without spin), with D3(BJ) added. From 1 choice of reacting atoms it relaxed 80 poses with the bonds half made, tried to climb from 7 of them to saddles, and drove the bonds from 10 other starts, and found 10 paths, repeats included. One of the lowest paths was then tried in DFT. A lower path, or another reaction altogether, may exist. Any barrier between the gas and the path's start wasn't searched for in DFT.", "clusters": "A value “on a cluster” is the slab's in ωB97M-V, plus the named method's less ωB97M-V's on C3H9Cl2Si2, which is cut from each structure around the reacting atoms, with H on its 9 cut bonds. A gas is its own cluster. Those runs are our DFT code's, all-electron and scalar-relativistic, with the functionals in x2c-TZVPPall with added diffuse functions, and with no counterpoise correction. CCSD(T) is on restricted Hartree–Fock orbitals, with a frozen core and frozen natural orbitals, in x2c-TZVPPall, and MP2 adds the step to x2c-QZVPPall with diffuse functions, without extrapolating. Whatever the cluster leaves out, such as most of a molecule's binding by dispersion, stays the hybrid's. As a test of the cut, the change from r²SCAN+rVV10 to ωB97M-V in the reaction energy differs by 0.12 eV between cluster and slab, or 7% of that value.", "zero_point_terms": "They are harmonic, from the vibrations of 10 atoms at and around the reacting bonds, with all the others held. Each is for r²SCAN+rVV10's own states, and needn't suit a method whose value is between others.", "warnings": "The optimiser's points go through the program's interface for dynamics, which can warn of a trajectory's energy whenever the search jumps to an unrelated structure. A real change of electronic state at a given structure shows against its single point, and is then listed as a doubt."}, "known_errors": ["This sort of step missed our check against measurements. Against the measured activation energy of acetylene's sticking on Si(001), with zero-point terms added and the lowest of our mechanisms, r²SCAN+rVV10 was 0.50 eV too low (311% of its size). On the same structures the error was 0.48 eV (302%) in HSE06-D3(BJ), 0.41 eV (255%) in rev-vdW-DF2, 0.01 eV (6%) in RPBE. An apparent activation energy of sticking is only a rough measure of the saddle's energy from the gas.", "In 94 random steps of this kind, a second search with two to four times the tries found a path more than 0.1 eV lower, or one with no barrier, in 6, where barriers averaged 1.0 eV. Six slower ones hadn't ended, and neither search can find a mechanism that wasn't among its routes.", "On our structures, mostly of non-metals, VASP's single points repeated 133 of r²SCAN+rVV10's barriers to 0.008 eV on average (1% of their mean size), and 159 reaction energies to 0.012 eV (1%). A finer k-mesh moved such values by under 0.01 eV on average (under 1%), and by 0.17 eV at most.", "Energies are electronic ones, extrapolated to no smearing, with no zero-point, thermal or entropy terms and no spin–orbit coupling. They hold for this slab and coverage, and the slab's size wasn't varied for this case."], "reacting_bonds": {"site_and_mechanism": "one Si atom bonds to the bare site", "bonds_to_form": ["Si120–Si5"]}, "outcome": "No barrier was found along this path. DFT followed it downhill to the reacted state. It starts 0.37 eV below the reactants apart, with the gas's nearest atom 3.5 Å from one of the surface's.", "values": [{"quantity": "barrier from the path's start to its end", "definition": "No saddle was found, in r²SCAN+rVV10. The other methods didn't test that.", "eV": {"r²SCAN+rVV10": 0.0}}, {"quantity": "reaction energy", "definition": "The energy of the path's end less that of the reactants apart. It's negative where the step releases energy. The product is the minimum in which this path ends, and may not be the lowest.", "eV": {"r²SCAN+rVV10": -1.63, "CCSD(T) on a cluster": -1.56, "HSE06-D3(BJ)": -1.93, "rev-vdW-DF2": -1.39, "RPBE": -0.71, "ωB97M-V": -1.48}, "agreement": "The slab's 4 methods with dispersion agree on the sign, and span 0.54 eV, or 33% of r²SCAN+rVV10's value. RPBE, without dispersion, has the same sign as r²SCAN+rVV10.", "zero_point_term_to_add_eV": {"r²SCAN+rVV10": 0.05}}], "states": {"about": "All of these are r²SCAN+rVV10's, unless a key names another method. An atom's number is its place in the cell, and a bonded neighbour is any atom within about 1.3 times the sum of the covalent radii, which at a saddle can be a mere contact. Energies count from the surface before the step, with any arriving gas far away. Atoms' moments are Hirshfeld's. A slab's gap and edges are those of the whole thin slab at its k-points, surface states and underside included, so they aren't the material's own. Those points omit Γ, so they can overstate even the slab's gap, and serve only to compare states. Where a molecule has no bound empty level, its LUMO is a state of its box. The dipole is the whole cell's, and is positive where its positive end is on top.", "in_order": [{"state": "the surface before the step", "is": "a minimum", "bonded_neighbours_Å": {"Si5": "C18 1.88, C19 1.88, C15 1.88"}, "bader_charges_e": {"Si5": 2.16}, "moments_muB": {"cell": 1.0, "Si5": 0.59}, "gap_eV": {"r²SCAN+rVV10": 1.76, "HSE06-D3(BJ)": 2.19}, "band_edges_from_the_vacuum_eV": {"r²SCAN+rVV10": {"highest_filled": -5.33, "lowest_empty": -3.57}, "HSE06-D3(BJ)": {"highest_filled": -5.57, "lowest_empty": -3.38}}, "dipole_e_Å": -1.0}, {"state": "the arriving gas", "is": "a molecule of SiCl₂", "bonded_neighbours_Å": {"Si120": "Cl121 2.08, Cl122 2.08"}, "bader_charges_e": {"Si120": 1.51}, "homo_lumo_gap_eV": {"r²SCAN+rVV10": 3.3, "HSE06-D3(BJ)": 4.12}}, {"state": "the path's start", "is": "no minimum, but the point from which DFT's free relaxation began, as the potential's search placed it", "energy_eV": -0.37, "lengths_Å": {"Si120–Si5": 3.83}}, {"state": "the path's end", "is": "a minimum", "energy_eV": -1.63, "lengths_Å": {"Si120–Si5": 2.45}, "bonded_neighbours_Å": {"Si5": "C15 1.89, C19 1.89, C18 1.89, Si120 2.45", "Si120": "Cl122 2.06, Cl121 2.06, Si5 2.45"}, "bader_charges_e": {"Si5": 2.29, "Si120": 1.36, "sum over the atoms from the gas": -0.17}, "moments_muB": {"cell": 1.0, "Si120": 0.56}, "gap_eV": {"r²SCAN+rVV10": 1.69, "HSE06-D3(BJ)": 2.12}, "dipole_e_Å": -1.17}]}, "structures": {"about": "Positions in Å of the reacting groups and the atoms that hold them, with the vacuum along +z. The slab is periodic in its plane, so two bonded atoms may be printed a cell apart. The minima and saddles are r²SCAN+rVV10's.", "the path's start": "Si5 1.78 3.07 15.24; C15 0.89 1.53 14.64; C18 3.56 3.08 14.65; C19 0.89 4.62 14.64; Si120 2.24 3.30 19.03; Cl121 2.62 1.55 20.11; Cl122 0.65 4.10 20.13", "the path's end": "Si5 1.77 3.07 15.29; C15 0.89 1.54 14.65; C18 3.55 3.08 14.65; C19 0.88 4.61 14.66; Si120 2.06 3.30 17.71; Cl121 2.41 1.56 18.77; Cl122 0.58 4.25 18.79"}, "run_times": ["relaxations with the learned potential PET-MAD and D3(BJ) (119 atoms): 28 s on 8 vCPUs (Intel Xeon).", "search for the step's paths with the learned potential PET-MAD and D3(BJ) (122 atoms): 452 s on 16 vCPUs (Intel Xeon).", "r²SCAN+rVV10 relaxation in our DFT code, with the learned potential PET-MAD choosing the steps (119 atoms): 153 s on 16 vCPUs (AMD EPYC).", "r²SCAN+rVV10 single point in our DFT code, with a search for lower electronic states, 3 runs (119 to 122 atoms): 97 to 169 s each on 16 vCPUs (AMD EPYC, Intel Xeon).", "r²SCAN+rVV10 relaxation of a molecule in our DFT code, with the learned potential PET-MAD choosing the steps (3 atoms): 15 s on 8 vCPUs (AMD EPYC).", "r²SCAN+rVV10 single point of a molecule in our DFT code, with a search for lower electronic states (3 atoms): 24 s on 8 vCPUs (AMD EPYC).", "r²SCAN+rVV10 search for saddles and their ends in our DFT code, with the learned potential PET-MAD choosing the steps (122 atoms): 268 s on 16 vCPUs (AMD EPYC).", "rev-vdW-DF2 single point of a molecule in our DFT code, with a search for lower electronic states (3 atoms): 11 s on 8 vCPUs (AMD EPYC).", "RPBE single point of a molecule in our DFT code, with a search for lower electronic states (3 atoms): 6 s on 8 vCPUs (AMD EPYC).", "HSE06-D3(BJ) single point of a molecule in our DFT code, with a search for lower electronic states (3 atoms): 16 s on 8 vCPUs (AMD EPYC).", "ωB97M-V single point of a molecule in our DFT code, with a search for lower electronic states (3 atoms): 31 s on 8 vCPUs (AMD EPYC).", "rev-vdW-DF2 single point in our DFT code, with a search for lower electronic states, 2 runs (119 to 122 atoms): 53 to 102 s each on 16 vCPUs (AMD EPYC).", "RPBE single point in our DFT code, with a search for lower electronic states, 2 runs (119 to 122 atoms): 51 to 57 s each on 16 vCPUs (AMD EPYC).", "HSE06-D3(BJ) single point in our DFT code, with a search for lower electronic states, 2 runs (119 to 122 atoms): 15 to 19 s each on one H200.", "ωB97M-V single point in our DFT code, with a search for lower electronic states, 2 runs (119 to 122 atoms): 39 to 40 s each on one H200.", "r²SCAN+rVV10 force constants by finite differences in our DFT code, 2 runs (119 to 122 atoms): 1,319 to 1,371 s each on 16 vCPUs (AMD EPYC, Intel Xeon).", "r²SCAN+rVV10 force constants by finite differences in our DFT code (3 atoms): 42 s on 8 vCPUs (AMD EPYC).", "single points of a molecule or a capped cluster in HSE06-D3(BJ), ωB97M-V, r²SCAN+rVV10, in a triple-zeta basis, in our DFT code, 3 runs (3 to 16 atoms): 6 to 18 s each on 8 vCPUs (AMD EPYC, Intel Xeon).", "CCSD(T) of a molecule or a capped cluster in a triple-zeta basis, with MP2 in a quadruple-zeta one, in our DFT code, 2 runs (3 to 13 atoms): 19 to 142 s each on 8 vCPUs (Intel Xeon).", "CCSD(T) of a molecule or a capped cluster in a triple-zeta basis, with MP2 in a quadruple-zeta one, in our DFT code (16 atoms): 86 s on 16 vCPUs (AMD EPYC)."]}